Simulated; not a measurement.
{"formula": "Ba3TiS5", "space_group": "I4/mcm", "property": "point defect", "of": {"defect": "P on S's site", "site": ["S", "16l", 0.1492, 0.6492, 0.3478]}, "method": {"name": "HSE06 supercell at one k-point, with the atoms held where r²SCAN+rVV10 left them after a search in PBEsol, and corrected for its size", "program": "VASP 6.6.1, with our DFT code for the band gap and the permittivities, and pydefect 0.10.1 for the correction", "known_error": "Only two deep acceptors' levels were checked, which were 0.06 and 0.13 eV deeper than measured."}, "notes": ["Charges from +3 to −1 were calculated, in a supercell of 72 atoms whose images lie 11.9 Å apart. There, at one mean-value k-point, away from Γ, VASP relaxed 18 defect structures with PBEsol, and then, with r²SCAN+rVV10, the best at each charge that the defect held. A relaxation stops, often at its first step in the second functional, once it is predicted to gain under 4 meV more in the first or 8 meV in the second, and that gain is counted. One that runs out of steps may have up to 50 meV left. The size correction (after Kumagai and Oba) uses a static permittivity of 14 to 24 by axis. Of two sites it is on the one that is lowest at a charge of −1, by 0.86 eV in PBEsol. Its other charges were started only there, and on another site its levels may differ.", "Only the nearest neighbours are listed, so longer bonds may be left out.", "The remaining notes are on the crystal's structure and ground state.", "The gap in r²SCAN+rVV10 is typically 20 to 30% too narrow, by our tests."], "caution": "Some of these results are doubtful; see the notes after them.", "structure": {"cell": {"a": 8.421, "c": 13.869}, "sites": [["Ba", "4a", 0, 0, 0.25], ["Ba", "8h", 0.1612, 0.6612, 0], ["Ti", "4b", 0, 0.5, 0.25], ["S", "4c", 0, 0, 0], ["S", "16l", 0.1492, 0.6492, 0.3478]], "relaxed_in": "r²SCAN+rVV10", "starting_structure": "a measured one from the Crystallography Open Database"}, "values": {"host_band_gap_eV": 2.21, "stable_charges": [2, 1, -1], "transition_levels": [{"charges": "+2/+1", "above_valence_band_eV": 0.26, "below_conduction_band_eV": 1.95}, {"charges": "+1/-1", "above_valence_band_eV": 1.06, "below_conduction_band_eV": 1.15}]}, "ground_state": {"method": "r²SCAN+rVV10", "program": "our DFT code", "energy_above_hull_meV_per_atom": 0, "magnetic_order": "none"}, "notes_on_the_results": {"notes": ["VASP then ran HSE06 on five of the defect's structures and on the perfect cell, with the atoms held. Those are the states that were stable in r²SCAN or might become so, and the hybrid hasn't tested any other charge. The valence-band top is the perfect cell's highest level, moved by r²SCAN's step from its k-point to the true top, and the gap of 2.2 eV is HSE06's by our DFT code.", "As the Fermi level rises through the gap, the defect's charge goes from +2 to +1, then −1. (+2/+1) lies 0.26 eV above the valence-band top and 1.95 eV below the conduction-band bottom. (+1/−1) lies 1.06 eV above the valence-band top and 1.15 eV below the conduction-band bottom. It takes more than one electron at once (negative U), and there the charge 0 lies 0.48 eV higher.", "Counting from the valence-band top, the study from r²SCAN+rVV10's energies, in the same gap, has (+2/+1) at 0.20 eV; (+1/−1) at 0.94 eV.", "At a charge of −1, it has 1 Ti at 2.24 Å and 1 Ba at 3.10 Å, where S had 1 Ti at 2.24 Å and 1 Ba at 3.09 Å. At a charge of +1, it has 1 S at 2.14 Å, 1 Ti at 2.36 Å and 1 Ba at 3.08 Å, where S had 1 Ti at 2.24 Å and 1 Ba at 3.09 Å, and lies 0.6 Å off the site, and one S atom has moved 1.1 Å towards the defect's site. At a charge of +2, with one unpaired electron and 66% of the atoms' spin on one P and one S, it has 1 S at 2.07 Å, 1 Ti at 2.42 Å and 1 Ba at 3.18 Å, where S had 1 Ti at 2.24 Å and 1 Ba at 3.09 Å, and lies 0.3 Å off the site, and one S atom has moved 1.8 Å towards the defect's site.", "That near the valence-band top, and at so high a charge, (+2/+1) may not lie in the gap at all, given the error of the correction for the cell's size."]}, "run_times": {"this_property": ["Our DFT code, r²SCAN single point, 2 runs (18 atoms): 11 s (3×3×3 k-mesh) and 15 s (75 k-points) on 4 vCPUs (AMD EPYC).", "Our DFT code, r²SCAN single point with band energies (18 atoms, 3×3×3 k-mesh, bands at 38 k-points): 11 s on 16 vCPUs (AMD EPYC).", "Our DFT code, r²SCAN single point with band energies, 2 runs (18 atoms): 17 s (75 k-points, bands at 4 k-points) and 19 s (3×3×3 k-mesh, bands at 17 k-points) on 4 vCPUs (AMD EPYC).", "Our DFT code, HSE06 single point with band energies (18 atoms, 3×3×3 k-mesh, bands at 3 k-points): 1.9 min on 16 vCPUs (AMD EPYC).", "Our DFT code, r²SCAN DFPT Γ-point phonons, permittivity and Born charges with their ground state (18 atoms, 32 k-points, further k-points of its own for the field's response): 56 s on 16 vCPUs (AMD EPYC).", "pydefect, finite-size charge corrections, 31 runs: 2 to 7 s each on 4 vCPUs (AMD EPYC), summing to 1.7 min.", "Its runs, timed or not, include those on the perfect crystal, and the semilocal search for the defect's structures."]}}